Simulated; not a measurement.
{"formula": "CuFeS2", "space_group": "I-42d", "property": "band gap and magnetic moments under pressure", "method": {"name": "r²SCAN, from cells of slightly less and more volume with the shape and atoms relaxed, at 0 K", "program": "dft", "known_error": "In our tests of r²SCAN on nine mostly stiff crystals without moments, the gap's dE/d ln V was on average 1.0 eV from the measured one and its dE/dP 7 meV per GPa, though a soft crystal's error per GPa can be many times that, and those tests say nothing of a magnet's slopes."}, "notes": ["The remaining notes are on the crystal's structure and ground state.", "r²SCAN's large moments can open a gap in a chalcogenide or pnictide of Fe, Co or Ni that is really a metal, as FeSe is, though a real gap may also be over twice as wide.", "r²SCAN can choose the wrong magnetic order, or give one to a crystal that really has none."], "caution": "Some of these results are doubtful; see the notes after them.", "structure": {"cell": {"a": 5.262, "c": 10.398}, "sites": [["Cu", "4a", 0, 0, 0], ["Fe", "4b", 0, 0, 0.5], ["S", "8d", 0.2548, 0.25, 0.125]], "relaxed_in": "r²SCAN", "starting_structure": "a measured one from the Crystallography Open Database"}, "values": {"gap_slope_with_pressure_meV_per_GPa": -10.9, "gap_slope_with_log_volume_eV": 0.91, "least_direct_gap_slope_with_log_volume_eV": 0.7, "log_moment_slope_with_log_volume": 0.37, "hydrostatic_bulk_modulus_GPa": 83.6}, "measured": ["The measured bulk modulus is 77 GPa, with a fitted pressure derivative of 2.0, at room temperature, by neutron diffraction under pressure, on a powdered natural specimen (Knight et al., The Canadian Mineralogist, 2011).", "A bulk modulus that is fitted to volumes under pressure depends on how fast the fit lets it rise with pressure, and can be off by several per cent. At room temperature it also tends to lie below its value at 0 K.", "Measured: bulk modulus 69.9 GPa (chalcopyrite, tetragonal, powder, high-pressure X-ray diffraction)."], "ground_state": {"method": "r²SCAN", "program": "dft", "energy_above_hull_meV_per_atom": 0, "band_gap_eV": 0.48, "magnetic_order": "antiferromagnetic"}, "notes_on_the_results": {"notes": ["With 2% less and more volume (steps of 0.02 in ln V), and the shape and atoms relaxed, in the same magnetic order, the pressure changes by +1.74 and −1.60 GPa, which is a bulk modulus of 83.6 GPa. Each 1% of volume changes a by 0.32% and c by 0.36%.", "The r²SCAN gap changes by −20 meV when squeezed and by +17 meV when stretched, so dE/d ln V is 0.91 eV and dE/dP is −10.9 meV per GPa.", "The least direct gap changes by −16 meV when squeezed and by +12 meV when stretched, so its dE/d ln V is 0.70 eV and its dE/dP is −8.4 meV per GPa.", "The integral of the spin density's size, which is 0.96 μB per atom, changes by −0.77% when squeezed and by +0.72% when stretched, so d ln m/d ln V is 0.37.", "A slope of under 1 eV in the volume is within the method's error, so even its sign is unsure."]}, "run_times": {"this_property": ["r²SCAN relaxation in a fixed cell, 6 runs (8 atoms, 245 k-points, spin-polarised): from 15 s (1 step) to 23 s (3 steps) on 16 vCPUs (AMD EPYC), summing to 1.9 min.", "r²SCAN single point with band energies, 3 runs (8 atoms, 245 k-points, bands at 45 k-points, spin-polarised): 12 to 17 s each on 16 vCPUs (AMD EPYC), summing to 44 s.", "Together these used 41 vCPU-minutes."]}}